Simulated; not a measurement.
{"material": "Mo₀.₅W₀.₅Te₂ on HfSeS", "family": "stacked monolayers of transition-metal dichalcogenides", "design": {"first": "HfSeS", "second": "Mo0.5W0.5Te2"}, "what": "The band offsets of one monolayer on another. The barrier for an electron is the second sheet's conduction edge less the first's, and for a hole the first's valence edge less the second's. Where a sheet's two faces are of different elements, the one named last faces the other sheet. A polar sheet's free structure may be given either way up. No sheet's stability was tested. Structures are Cartesian, in Å.", "method": "Each free sheet is relaxed in r²SCAN+rVV10 within its structure type, after a rough relaxation in PBEsol. Its band edges against the vacuum are HSE06's, with r²SCAN's shift by spin–orbit coupling. A slightly strained common cell, relaxed in r²SCAN+rVV10, adds the dipole that joining makes. It stands for a twisted or incommensurate stack, on which the spacing and binding depend. The sheets' mixing of states and screening of each other are left out, as are excitons, and an alloy is one ordered cell. All is in VASP, without spin polarisation.", "check_against_measurements": {"summary": "Five measured barriers for electrons, all between dichalcogenides of Mo, W or Pt, were missed by 0.07 eV on average, and the difference between two that share a sheet by 0.13 eV, against 0.29 for predicting no change. Three are differences of excitons' energies that neglect their binding, so are probably too small (Baranowski 2017, Catanzaro 2023, Zhao 2024), one is converted from a valence offset (Li 2021, with Goryca 2019's gaps), and the only one from tunnelling spectra was missed by 0.26 eV (Zhang 2025). No polar sheet, no sheet of Zr, Hf or Pd, and no gap or binding energy was checked.", "properties": {"barrier for electrons": {"bar": "missed, with only five measured junctions and four independent changes, where it asks for six of each (their error in a change was 0.13 eV, against 0.29 for predicting none)", "least_change_taken_as_resolved": "0.3 eV"}}, "failed": {"barrier for holes": "an error in a change of 1.12 eV, against a bar of 0.35 and 1.07 for predicting no change, mostly through three doubtful measurements among nine"}}, "warnings": ["The telluride alloy is in its prismatic form. Grown crystals with over about 8% of W are distorted semimetals instead (Rhodes et al., arXiv:1610.02480)."], "first": {"name": "HfSeS", "formula": "HfSeS", "structure_type": "octahedra, like CdI₂", "edges_against_the_facing_vacuum_eV": {"r2SCAN": {"valence": -6.076, "conduction": -4.917}, "HSE06": {"valence": -6.325, "conduction": -4.769}, "HSE06_with_spin_orbit_shift": {"valence": -6.178, "conduction": -4.767}}, "edges_in_this_cell's_zone": ["Γ", "M"], "gap_eV": 1.411, "least_direct_gap_eV": 2.289, "vacuum_rise_from_far_to_facing_side_eV": -0.069, "before_relaxing": {"symbols": ["S", "Hf", "Se"], "cell": [[3.6465, 0.0, 0.0], [-1.82325, 3.157962, 0.0], [0.0, 0.0, 17.129279]], "positions": [[-0.0, 2.105308, 7.0], [0.0, 0.0, 8.438812], [1.82325, 1.052654, 10.129279]]}, "relaxed": {"symbols": ["S", "Hf", "Se"], "cell": [[3.689182, 0.0, 0.0], [-1.844591, 3.194925, 0.0], [0.0, 0.0, 16.992775]], "positions": [[-0.0, 2.12995, 7.0], [-0.0, 0.0, 8.385896], [1.844591, 1.064975, 9.992775]]}}, "second": {"name": "Mo0.5W0.5Te2", "formula": "MoWTe4", "structure_type": "trigonal prisms, with the metals ordered in a 2×2 cell", "edges_against_the_facing_vacuum_eV": {"r2SCAN": {"valence": -4.936, "conduction": -3.776}, "HSE06": {"valence": -5.115, "conduction": -3.632}, "HSE06_with_spin_orbit_shift": {"valence": -4.917, "conduction": -3.631}}, "edges_in_this_cell's_zone": ["K", "K"], "gap_eV": 1.286, "least_direct_gap_eV": 1.286, "vacuum_rise_from_far_to_facing_side_eV": 0.0, "before_relaxing": {"symbols": ["Te", "Mo", "Te", "Te", "Mo", "Te", "Te", "W", "Te", "Te", "W", "Te"], "cell": [[7.1788, 0.0, 0.0], [-3.5894, 6.217023, 0.0], [0.0, 0.0, 17.58497]], "positions": [[0.0, 2.072341, 7.0], [0.0, 0.0, 8.792485], [0.0, 2.072341, 10.58497], [-1.7947, 5.180853, 7.0], [-1.7947, 3.108512, 8.792485], [-1.7947, 5.180853, 10.58497], [3.5894, 2.072341, 7.0], [3.5894, 0.0, 8.792485], [3.5894, 2.072341, 10.58497], [1.7947, 5.180853, 7.0], [1.7947, 3.108512, 8.792485], [1.7947, 5.180853, 10.58497]]}, "relaxed": {"symbols": ["Te", "Mo", "Te", "Te", "Mo", "Te", "Te", "W", "Te", "Te", "W", "Te"], "cell": [[7.086138, -5.8e-05, 0.0], [-3.543119, 6.136863, 0.0], [0.0, 0.0, 17.595592]], "positions": [[-0.000896, 2.045103, 7.0], [0.002971, 0.001715, 8.797796], [-0.000896, 2.045103, 10.595592], [-1.772456, 5.113535, 7.0], [-1.768588, 3.070147, 8.797796], [-1.772456, 5.113535, 10.595592], [3.544124, 2.046201, 7.002349], [-0.003405, 6.134897, 8.797796], [3.544124, 2.046201, 10.593243], [1.772564, 5.114632, 7.002349], [1.768154, 3.066465, 8.797796], [1.772564, 5.114632, 10.593243]]}}, "alignment": "type II, with electrons in HfSeS and holes in Mo₀.₅W₀.₅Te₂, 0.27 eV apart", "barriers_from_first_into_second_eV": {"electron": 1.016, "hole": -1.141}, "stack": {"principal_strains": [[0.0082, 0.0082], [-0.008, -0.008]], "spacing_A": 3.598, "rigid_binding_meV_per_A2": 15.48, "rise_of_second_sheet_by_the_dipole_eV": -0.12, "before_relaxing": {"symbols": ["S", "Hf", "Se", "S", "Hf", "Se", "S", "Hf", "Se", "S", "Hf", "Se", "S", "Hf", "Se", "S", "Hf", "Se", "S", "Hf", "Se", "S", "Hf", "Se", "S", "Hf", "Se", "S", "Hf", "Se", "S", "Hf", "Se", "S", "Hf", "Se", "S", "Hf", "Se", "S", "Hf", "Se", "S", "Hf", "Se", "S", "Hf", "Se", "S", "Hf", "Se", "S", "Hf", "Se", "S", "Hf", "Se", "S", "Hf", "Se", "S", "Hf", "Se", "S", "Hf", "Se", "S", "Hf", "Se", "S", "Hf", "Se", "S", "Hf", "Se", "Te", "Mo", "Te", "Te", "Mo", "Te", "Te", "W", "Te", "Te", "W", "Te", "Te", "Mo", "Te", "Te", "Mo", "Te", "Te", "W", "Te", "Te", "W", "Te", "Te", "Mo", "Te", "Te", "Mo", "Te", "Te", "W", "Te", "Te", "W", "Te", "Te", "Mo", "Te", "Te", "Mo", "Te", "Te", "W", "Te", "Te", "W", "Te", "Te", "Mo", "Te", "Te", "Mo", "Te", "Te", "W", "Te", "Te", "W", "Te", "Te", "Mo", "Te", "Te", "Mo", "Te", "Te", "W", "Te", "Te", "W", "Te", "Te", "Mo", "Te", "Te", "Mo", "Te", "Te", "W", "Te", "Te", "W", "Te"], "cell": [[18.597611, 0.0, 0.0], [-9.298747, 16.106146, 0.0], [0.0, 0.0, 24.080367]], "positions": [[8e-06, 2.147486, 9.992775], [0.0, 0.0, 8.606879], [1.859765, 1.073743, 7.0], [-1.859742, 5.368715, 9.992775], [-1.859749, 3.221229, 8.606879], [1.5e-05, 4.294972, 7.0], [-3.719491, 8.589944, 9.992775], [-3.719499, 6.442458, 8.606879], [-1.859734, 7.516201, 7.0], [-5.579241, 11.811174, 9.992775], [-5.579248, 9.663688, 8.606879], [-3.719483, 10.737431, 7.0], [-7.43899, 15.032403, 9.992775], [-7.438998, 12.884917, 8.606879], [-5.579233, 13.95866, 7.0], [3.71953, 2.147486, 9.992775], [3.719522, 0.0, 8.606879], [5.579287, 1.073743, 7.0], [1.85978, 5.368715, 9.992775], [1.859773, 3.221229, 8.606879], [3.719538, 4.294972, 7.0], [3.1e-05, 8.589944, 9.992775], [2.3e-05, 6.442458, 8.606879], [1.859788, 7.516201, 7.0], [-1.859718, 11.811174, 9.992775], [-1.859726, 9.663688, 8.606879], [3.9e-05, 10.737431, 7.0], [-3.719468, 15.032403, 9.992775], [-3.719476, 12.884917, 8.606879], [-1.859711, 13.95866, 7.0], [7.439052, 2.147486, 9.992775], [7.439044, 0.0, 8.606879], [9.298809, 1.073743, 7.0], [5.579303, 5.368715, 9.992775], [5.579295, 3.221229, 8.606879], [7.43906, 4.294972, 7.0], [3.719553, 8.589944, 9.992775], [3.719545, 6.442458, 8.606879], [5.57931, 7.516201, 7.0], [1.859804, 11.811174, 9.992775], [1.859796, 9.663688, 8.606879], [3.719561, 10.737431, 7.0], [5.4e-05, 15.032403, 9.992775], [4.6e-05, 12.884917, 8.606879], [1.859811, 13.95866, 7.0], [11.158574, 2.147486, 9.992775], [11.158566, 0.0, 8.606879], [13.018331, 1.073743, 7.0], [9.298825, 5.368715, 9.992775], [9.298817, 3.221229, 8.606879], [11.158582, 4.294972, 7.0], [7.439075, 8.589944, 9.992775], [7.439068, 6.442458, 8.606879], [9.298832, 7.516201, 7.0], [5.579326, 11.811174, 9.992775], [5.579318, 9.663688, 8.606879], [7.439083, 10.737431, 7.0], [3.719576, 15.032403, 9.992775], [3.719569, 12.884917, 8.606879], [5.579334, 13.95866, 7.0], [14.878096, 2.147486, 9.992775], [14.878089, 0.0, 8.606879], [16.737853, 1.073743, 7.0], [13.018347, 5.368715, 9.992775], [13.018339, 3.221229, 8.606879], [14.878104, 4.294972, 7.0], [11.158597, 8.589944, 9.992775], [11.15859, 6.442458, 8.606879], [13.018355, 7.516201, 7.0], [9.298848, 11.811174, 9.992775], [9.29884, 9.663688, 8.606879], [11.158605, 10.737431, 7.0], [7.439098, 15.032403, 9.992775], [7.439091, 12.884917, 8.606879], [9.298856, 13.95866, 7.0], [12.266607, 3.237647, 17.080367], [13.590683, 4.772399, 15.282571], [12.266607, 3.237647, 13.484775], [2.303647, 15.892476, 17.080367], [12.926469, 1.321082, 15.282571], [2.303647, 15.892476, 13.484775], [9.607619, 5.538947, 17.078018], [0.313832, 16.27542, 15.282571], [9.607619, 5.538947, 13.487124], [8.943407, 2.08763, 17.078018], [10.276793, 3.620591, 15.282571], [8.943407, 2.08763, 13.487124], [6.953021, 7.839403, 17.080367], [8.277096, 9.374155, 15.282571], [6.953021, 7.839403, 13.484775], [6.288808, 4.388086, 17.080367], [7.612883, 5.922838, 15.282571], [6.288808, 4.388086, 13.484775], [4.294033, 10.140703, 17.078018], [4.298993, 4.77103, 15.282571], [4.294033, 10.140703, 13.487124], [3.629821, 6.689386, 17.078018], [4.963206, 8.222347, 15.282571], [3.629821, 6.689386, 13.487124], [5.624595, 0.936769, 17.080367], [6.948671, 2.471521, 15.282571], [5.624595, 0.936769, 13.484775], [-4.338365, 13.591598, 17.080367], [-3.01429, 15.12635, 15.282571], [-4.338365, 13.591598, 13.484775], [2.965607, 3.238069, 17.078018], [-6.32818, 13.974542, 15.282571], [2.965607, 3.238069, 13.487124], [-6.997352, 15.892898, 17.078018], [3.63478, 1.319713, 15.282571], [-6.997352, 15.892898, 13.487124], [1.639435, 12.441159, 17.080367], [2.96351, 13.975911, 15.282571], [1.639435, 12.441159, 13.484775], [0.975222, 8.989842, 17.080367], [2.299296, 10.524594, 15.282571], [0.975222, 8.989842, 13.484775], [-1.019554, 14.742459, 17.078018], [-1.014594, 9.372786, 15.282571], [-1.019554, 14.742459, 13.487124], [-1.683766, 11.291142, 17.078018], [-0.35038, 12.824103, 15.282571], [-1.683766, 11.291142, 13.487124], [0.311009, 5.538525, 17.080367], [1.635084, 7.073277, 15.282571], [0.311009, 5.538525, 13.484775], [-0.353204, 2.087208, 17.080367], [0.970871, 3.62196, 15.282571], [-0.353204, 2.087208, 13.484775], [-2.347979, 7.839825, 17.078018], [16.254591, 2.470152, 15.282571], [-2.347979, 7.839825, 13.487124], [15.585419, 4.388508, 17.078018], [-1.678806, 5.921469, 15.282571], [15.585419, 4.388508, 13.487124], [8.281447, 14.742037, 17.080367], [18.904269, 0.170643, 15.282571], [8.281447, 14.742037, 13.484775], [7.617234, 11.29072, 17.080367], [8.941308, 12.825472, 15.282571], [7.617234, 11.29072, 13.484775], [14.921206, 0.937191, 17.078018], [5.627418, 11.673664, 15.282571], [14.921206, 0.937191, 13.487124], [4.958246, 13.59202, 17.078018], [6.291632, 15.124981, 15.282571], [4.958246, 13.59202, 13.487124], [-5.002578, 10.140281, 17.080367], [-3.678502, 11.675033, 15.282571], [-5.002578, 10.140281, 13.484775], [12.93082, 6.688964, 17.080367], [14.254895, 8.223716, 15.282571], [12.93082, 6.688964, 13.484775], [10.936045, 12.441581, 17.078018], [10.941005, 7.071908, 15.282571], [10.936045, 12.441581, 13.487124], [10.271833, 8.990264, 17.078018], [11.605218, 10.523225, 15.282571], [10.271833, 8.990264, 13.487124]]}, "relaxed": {"symbols": ["S", "Hf", "Se", "S", "Hf", "Se", "S", "Hf", "Se", "S", "Hf", "Se", "S", "Hf", "Se", "S", "Hf", "Se", "S", "Hf", "Se", "S", "Hf", "Se", "S", "Hf", "Se", "S", "Hf", "Se", "S", "Hf", "Se", "S", "Hf", "Se", "S", "Hf", "Se", "S", "Hf", "Se", "S", "Hf", "Se", "S", "Hf", "Se", "S", "Hf", "Se", "S", "Hf", "Se", "S", "Hf", "Se", "S", "Hf", "Se", "S", "Hf", "Se", "S", "Hf", "Se", "S", "Hf", "Se", "S", "Hf", "Se", "S", "Hf", "Se", "Te", "Mo", "Te", "Te", "Mo", "Te", "Te", "W", "Te", "Te", "W", "Te", "Te", "Mo", "Te", "Te", "Mo", "Te", "Te", "W", "Te", "Te", "W", "Te", "Te", "Mo", "Te", "Te", "Mo", "Te", "Te", "W", "Te", "Te", "W", "Te", "Te", "Mo", "Te", "Te", "Mo", "Te", "Te", "W", "Te", "Te", "W", "Te", "Te", "Mo", "Te", "Te", "Mo", "Te", "Te", "W", "Te", "Te", "W", "Te", "Te", "Mo", "Te", "Te", "Mo", "Te", "Te", "W", "Te", "Te", "W", "Te", "Te", "Mo", "Te", "Te", "Mo", "Te", "Te", "W", "Te", "Te", "W", "Te"], "cell": [[18.597611, 0.0, 0.0], [-9.298747, 16.106146, 0.0], [0.0, 0.0, 24.185723]], "positions": [[0.002359, 2.147871, 9.962034], [0.000207, 0.0002, 8.595306], [1.860824, 1.073465, 7.000677], [-1.859193, 5.369951, 9.973567], [-1.8602, 3.221081, 8.595415], [-0.00013, 4.29558, 7.000353], [-3.720101, 8.5902, 9.973015], [14.878186, 6.442412, 8.596075], [-1.860795, 7.515863, 7.0], [-5.579846, 11.811685, 9.973268], [-5.579282, 9.663121, 8.595527], [-3.720445, 10.736776, 7.000505], [-7.440563, 15.029545, 9.967393], [11.15846, 12.885194, 8.595313], [-5.578941, 13.958854, 7.000431], [3.720395, 2.144052, 9.971189], [3.72003, 0.000829, 8.595649], [5.57959, 1.074042, 7.000247], [1.861833, 5.367567, 9.972386], [1.859409, 3.221088, 8.595318], [3.719775, 4.294286, 7.000643], [-0.00412, 8.591451, 9.968116], [-0.000638, 6.442639, 8.595541], [1.860128, 7.516042, 7.000608], [-1.858137, 11.813094, 9.962614], [-1.859142, 9.663192, 8.595521], [-3.1e-05, 10.736871, 7.000473], [-3.717994, 15.034776, 9.973269], [-3.71916, 12.884755, 8.595395], [-1.859851, 13.959959, 7.000316], [7.435684, 2.148869, 9.973447], [7.438428, 0.000131, 8.595898], [9.298365, 1.074476, 7.000597], [5.578354, 5.370045, 9.970157], [5.579344, 3.220475, 8.59587], [7.436361, 4.293295, 7.000606], [3.718724, 8.59026, 9.972548], [3.719852, 6.442199, 8.595373], [5.579458, 7.516339, 7.000668], [1.858642, 11.806564, 9.964136], [1.860018, 9.664606, 8.595414], [3.720936, 10.736972, 7.000181], [0.003193, 15.032135, 9.969017], [-0.000295, 12.884663, 8.595251], [1.860165, 13.959096, 7.000474], [11.157758, 2.147331, 9.972499], [11.158063, 2.9e-05, 8.59544], [13.018161, 1.073926, 7.000913], [9.296776, 5.36792, 9.961637], [9.298863, 3.221669, 8.595513], [11.161039, 4.293544, 7.000748], [7.442658, 8.593641, 9.967316], [7.439427, 6.44189, 8.595398], [9.298959, 7.518697, 7.000745], [5.580196, 11.810308, 9.975103], [5.579612, 9.664017, 8.595802], [7.439172, 10.738163, 7.000332], [3.720533, 15.032128, 9.972815], [3.71972, 12.884805, 8.595669], [5.579204, 13.958111, 7.000098], [14.879505, 2.150729, 9.969585], [14.878547, -0.00067, 8.595325], [16.737185, 1.073849, 7.000751], [13.018641, 5.365031, 9.972033], [13.019029, 3.221661, 8.595581], [14.878243, 4.295387, 7.000402], [11.160737, 8.587975, 9.968081], [11.158525, 6.442774, 8.595431], [13.018737, 7.515525, 7.000462], [9.297924, 11.812016, 9.972159], [9.297842, 9.663947, 8.595514], [11.158189, 10.73748, 7.000814], [7.435089, 15.033468, 9.967084], [7.439059, 12.884652, 8.595844], [9.29844, 13.958177, 7.000707], [12.267901, 3.23728, 17.185335], [13.589691, 4.773388, 15.375639], [12.269514, 3.239575, 13.564036], [2.304855, 15.892228, 17.185324], [12.925753, 1.32118, 15.375242], [2.30294, 15.893118, 13.563627], [9.606568, 5.53904, 17.183212], [9.612648, 0.168627, 15.375386], [9.60845, 5.540309, 13.577106], [8.942409, 2.087614, 17.182709], [10.278224, 3.61962, 15.376198], [8.943536, 2.087304, 13.566203], [6.954035, 7.838941, 17.185528], [8.275075, 9.373883, 15.376516], [6.951709, 7.836708, 13.569322], [6.29008, 4.387594, 17.185391], [7.612376, 5.921899, 15.377377], [6.292271, 4.384411, 13.566041], [4.292857, 10.140857, 17.182628], [4.299858, 4.771358, 15.375196], [4.293486, 10.143476, 13.565239], [3.628654, 6.689448, 17.182673], [4.961861, 8.222284, 15.375568], [3.629027, 6.689005, 13.565448], [5.625834, 0.936453, 17.185224], [6.949318, 2.470441, 15.375716], [5.625678, 0.93739, 13.560694], [-4.337274, 13.59118, 17.18532], [-3.01646, 15.126283, 15.375773], [-4.337854, 13.590753, 13.563727], [2.964474, 3.238379, 17.182773], [-6.32793, 13.974577, 15.375387], [2.963555, 3.240487, 13.56771], [-6.998388, 15.893106, 17.182899], [3.635911, 1.321417, 15.375745], [-6.99627, 15.89717, 13.571063], [1.640713, 12.441013, 17.185646], [2.963937, 13.97775, 15.376041], [1.640009, 12.444554, 13.571832], [0.976667, 8.989441, 17.185504], [2.299527, 10.525751, 15.376623], [0.979544, 8.991147, 13.568075], [-1.020892, 14.742557, 17.182907], [-1.012809, 9.371046, 15.376627], [-1.025108, 14.742124, 13.569855], [-1.684931, 11.291084, 17.183169], [-0.35098, 12.824209, 15.377652], [-1.683953, 11.288433, 13.575563], [0.312211, 5.538192, 17.185295], [1.635125, 7.072662, 15.375369], [0.309293, 5.538625, 13.563723], [-0.352074, 2.086892, 17.185723], [0.970196, 3.622924, 15.376655], [-0.354392, 2.086943, 13.574667], [-2.34902, 7.839807, 17.182656], [16.252778, 2.469681, 15.376831], [-2.347183, 7.838284, 13.565055], [15.584096, 4.388566, 17.1827], [-1.679107, 5.920462, 15.375445], [15.581843, 4.388312, 13.565639], [8.282854, 14.741513, 17.185541], [0.307016, 0.170545, 15.377612], [8.285982, 14.739862, 13.569337], [7.618422, 11.290328, 17.185231], [8.941826, 12.823872, 15.375756], [7.616376, 11.289675, 13.561789], [14.919962, 0.937167, 17.182849], [5.62774, 11.673941, 15.375131], [14.920366, 0.93405, 13.569013], [4.957162, 13.59218, 17.182615], [6.292811, 15.124016, 15.375923], [4.958549, 13.592168, 13.564537], [-5.001378, 10.139951, 17.185293], [-3.6796, 11.674628, 15.37612], [-5.001154, 10.138667, 13.563235], [12.932131, 6.688819, 17.18537], [-4.342039, 8.224485, 15.375588], [12.93264, 6.692418, 13.564518], [10.93499, 12.441642, 17.18268], [10.941991, 7.073465, 15.376887], [10.935587, 12.442765, 13.565791], [10.270605, 8.990517, 17.182962], [11.60583, 10.523619, 15.375154], [10.267064, 8.992242, 13.571281]]}}, "run_times": ["r²SCAN+rVV10 relaxation of a free sheet in VASP, on 9×9 k-points (3 atoms): 1,118 s on 16 vCPUs (AMD EPYC).", "r²SCAN and HSE06 bands of a free sheet in VASP, on 12×12 k-points (3 atoms): 145 s on 16 vCPUs (Intel Xeon).", "r²SCAN bands of a free sheet with spin–orbit coupling in VASP, on 24×24 k-points (3 atoms): 318 s on 16 vCPUs (Intel Xeon).", "r²SCAN+rVV10 relaxation of a free sheet in VASP, on 5×5 k-points (12 atoms): 1,898 s on 16 vCPUs (Intel Xeon).", "r²SCAN and HSE06 bands of a free sheet in VASP, on 6×6 k-points (12 atoms): 557 s on 60 vCPUs (Intel Xeon).", "r²SCAN bands of a free sheet with spin–orbit coupling in VASP, on 6×6 k-points (12 atoms): 683 s on 60 vCPUs (Intel Xeon).", "r²SCAN+rVV10 search for the stack's spacing in VASP, on 2×2 k-points (159 atoms): 19,934 s on 60 vCPUs (AMD EPYC).", "r²SCAN+rVV10 relaxation of the stack in VASP, on 2×2 k-points (159 atoms): 11,952 s on 60 vCPUs (AMD EPYC).", "r²SCAN+rVV10 energy and dipole of the stack in VASP, on 2×2 k-points (159 atoms): 6,839 s on 60 vCPUs (AMD EPYC).", "r²SCAN+rVV10 energy and dipole of the stack's lower sheet in VASP, on 2×2 k-points (75 atoms): 2,637 s on 60 vCPUs (Intel Xeon).", "r²SCAN+rVV10 energy and dipole of the stack's upper sheet in VASP, on 2×2 k-points (84 atoms): 1,905 s on 60 vCPUs (Intel Xeon)."]}